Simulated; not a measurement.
{"formula": "C6ON4", "space_group": "P2_1/c", "property": "orbital make-up of the electronic states", "method": {"name": "r²SCAN+rVV10, with Löwdin's projections of the states", "program": "our DFT code", "known_error": "In our tests on 61 crystals, our DFT code and VASP agreed within 0.05 eV on a centre and 1 point on a share nine times in ten, but another choice of orbitals often changes a share by 10 to 60% of itself, and typically moves a centre by 0.1 eV, or by 0.3 for an early metal's d and 0.7 for a metal's p."}, "notes": ["Our DFT code projects the states on free atoms' orbitals, made orthogonal by Löwdin's method, and our own script averages over energy, so counts and shares are approximate.", "A shell's centre is the mean energy of the middle 80% of its filled states, over all its element's atoms, and its marks are the means around their 10% and 90% points. Its count includes its share of the bonds, so a formally empty shell has one too.", "What a shell has below the lowest energy that is counted, as in the 2s bands of N, O and F, is left out, so its count can be short.", "Energies are from the valence-band top, and states are counted down to −12 eV. A shell may have gaps between its marks, so its centre is a mean and needn't be a level. Weight in a distant band can pull a mark far out, and the centre too.", "The shares of the highest filled and the lowest empty state are means over any states that are degenerate with them. Those within 0.3 eV can differ, since a flatter band nearby can outweigh that state.", "The rest of the states lies in shells that aren't named, such as most elements' outer s, or in no orbital, as between the atoms.", "The remaining notes are on the crystal's structure and ground state.", "In a crystal of molecules, the gap in r²SCAN+rVV10 was typically 35 to 45% narrower than by G₀W₀ in our tests."], "values": {"filled_shells": {"C 2p": {"electrons_per_atom": 2.3, "centre_eV": -3.65, "lower_mark_eV": -8.9, "upper_mark_eV": -0.7}, "O 2p": {"electrons_per_atom": 4.2, "centre_eV": -3.18, "lower_mark_eV": -7.2, "upper_mark_eV": -0.6}, "N 2p": {"electrons_per_atom": 3.4, "centre_eV": -1.5, "lower_mark_eV": -2.6, "upper_mark_eV": -0.5}}, "shares_within_0.3_eV_of_the_valence_band_top_percent": {"N 2p": 51, "C 2p": 36, "O 2p": 10, "the rest": 3}, "shares_within_0.3_eV_of_the_conduction_band_bottom_percent": {"C 2p": 47, "N 2p": 39, "O 2p": 10, "the rest": 5}, "shares_of_the_highest_filled_state_percent": {"N 2p": 53, "C 2p": 36, "O 2p": 10, "the rest": 2}, "shares_of_the_lowest_empty_state_percent": {"C 2p": 47, "N 2p": 41, "O 2p": 7, "the rest": 5}}, "structure": {"cell": {"a": 9.422, "b": 5.87, "c": 12.031, "beta": 112.84}, "sites": [["C", "4e", 0.0851, 0.1856, 0.3613], ["C", "4e", 0.2237, 0.0518, 0.393], ["C", "4e", 0.2314, 0.6588, 0.957], ["C", "4e", 0.2394, 0.2041, 0.2018], ["C", "4e", 0.3049, 0.0603, 0.3066], ["C", "4e", 0.3838, 0.643, 0.7948], ["O", "4e", 0.3642, 0.1726, 0.4205], ["N", "4e", 0.0264, 0.7086, 0.673], ["N", "4e", 0.1817, 0.1775, 0.6204], ["N", "4e", 0.2422, 0.6676, 0.5042], ["N", "4e", 0.4447, 0.69, 0.2894]], "relaxed_in": "r²SCAN+rVV10", "starting_structure": "a measured one from the Crystallography Open Database"}, "ground_state": {"method": "r²SCAN+rVV10", "program": "our DFT code", "energy_above_hull_meV_per_atom": 761, "magnetic_order": "none"}, "notes_on_the_results": {"notes": ["The remaining notes are on the crystal's structure and ground state.", "Its volume ends 6% smaller than in the measured structure from which it began. The calculation leaves out thermal and zero-point expansion."]}, "run_times": {"this_property": ["Our DFT code, r²SCAN+rVV10 single point with density of states (44 atoms, 45 k-points, 350-point k-mesh for the density of states): 78 s on 16 vCPUs (AMD EPYC)."]}}